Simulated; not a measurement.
{"formula": "La8Ga2Ge", "space_group": "C2/m", "property": "plasma frequency and Fermi velocity", "method": {"name": "r²SCAN", "program": "The DFT code and BoltzTraP2 26.3.1", "known_error": "In our tests on 28 metals, its plasma frequencies missed the measured ones by 13% in the median and were mostly too high, most of all in the magnets Fe and FeSn, at 1.7 and 2.6 times the measured."}, "notes": ["BoltzTraP2 interpolated the bands from 4016 irreducible k-points. The sums over the Fermi surface are at 300 K, without spin–orbit coupling. The plasma frequency is Drude's, unscreened. All electrons are taken to have one mean free path λ, which isn't calculated. Correlations that make electrons heavier are left out."], "structure": {"cell": {"a": 19.143, "b": 5.185, "c": 7.232, "beta": 109.54}, "sites": [["La", "4i", 0.0894, 0, 0.4613], ["La", "4i", 0.1591, 0, 0.9706], ["La", "4i", 0.2916, 0, 0.6859], ["La", "4i", 0.4944, 0, 0.2326], ["Ga", "4i", 0.3279, 0, 0.2806], ["Ge", "2a", 0, 0, 0]], "relaxed_in": "r²SCAN", "starting_structure": "a calculated one from the Alexandria database"}, "values": {"plasma_frequency_eV": 2.17, "rms_fermi_velocity_1e5_m_per_s": 2.44, "resistivity_times_mean_free_path_1e-16_ohm_m2": 27.5, "lowest_plasma_frequency_eV": 2.04, "highest_plasma_frequency_eV": 2.38, "resistivity_times_mean_free_path_along_best_axis_1e-16_ohm_m2": 24.7, "resistivity_times_mean_free_path_along_worst_axis_1e-16_ohm_m2": 29.8}, "ground_state": {"method": "r²SCAN", "program": "dft", "energy_above_hull_meV_per_atom": 62, "magnetic_order": "none"}, "notes_on_the_results": {"notes": ["The plasma frequency is 2.38 eV at 11° from a, 2.09 along b and 2.04 at 11° from the normal to the ab plane, with a root mean square of 2.17. On their own k-mesh, these sums have 0.94 states per eV and atom at the Fermi level.", "The resistivity times λ is 24.7 × 10⁻¹⁶ Ω m² at 17° from a, 28.5 along b and 29.8 at 17° from the normal to the ab plane, with a harmonic mean of 27.5."]}, "run_times": {"this_property": ["r²SCAN single point with band energies, 10 runs (11 atoms, 144 k-points): from 16 s (bands at 70 k-points) to 1.8 min (bands at 2,008 k-points) on 16 vCPUs (AMD EPYC), summing to 8.7 min.", "BoltzTraP2, band interpolation and Boltzmann transport, 4 runs (11 atoms, 8 bands): from 3 s (70 irreducible k-points) to 8 s (1,403 irreducible k-points) on 4 vCPUs (AMD EPYC), summing to 18 s.", "BoltzTraP2, band interpolation and Boltzmann transport (11 atoms, 8 bands, 4,016 irreducible k-points): 52 s on 32 vCPUs (AMD EPYC).", "Together these used 2.8 vCPU-hours."]}}